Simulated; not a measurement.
{"formula": "Ba2Ag2F7", "space_group": "C2/m", "property": "orbital make-up of the electronic states", "method": {"name": "r²SCAN, with Löwdin's projections of the states", "program": "our DFT code", "known_error": "In our tests on 61 crystals, our DFT code and VASP agreed within 0.05 eV on a centre and 1 point on a share nine times in ten, but another choice of orbitals often changes a share by 10 to 60% of itself, and typically moves a centre by 0.1 eV, or by 0.3 for an early metal's d and 0.7 for a metal's p."}, "notes": ["Our DFT code projects the states on free atoms' orbitals, made orthogonal by Löwdin's method, and our own script averages over energy, so counts and shares are approximate.", "A shell's centre is the mean energy of the middle 80% of its filled states, over all its element's atoms, and its marks are the means around their 10% and 90% points. Its count includes its share of the bonds, so a formally empty shell has one too.", "What a shell has below the lowest energy that is counted, as in the 2s bands of N, O and F, is left out, so its count can be short.", "Energies are from the valence-band top, and states are counted down to −12 eV, or −17 for Ba 5p. A shell may have gaps between its marks, so its centre is a mean and needn't be a level. Weight in a distant band can pull a mark far out, and the centre too.", "The shares of the highest filled and the lowest empty state are means over any states that are degenerate with them. Those within 0.3 eV can differ, since a flatter band nearby can outweigh that state.", "The rest of the states lies in shells that aren't named, such as most elements' outer s, or in no orbital, as between the atoms. Most metals' empty p shells aren't projected on, so their neighbours' counts and shares take in part of that weight.", "The empty d shell of Ba is projected on for the shares, and not for the counts.", "The d shell of Ba is wide enough to take in part of the neighbours' states, so its weight in the filled states can be too high.", "These states are calculated without spin–orbit coupling, which would split Ba 5p.", "The remaining notes are on the crystal's structure and ground state.", "r²SCAN can choose the wrong magnetic order, or give one to a crystal that really has none."], "caution": "The crystal's structure or ground state is in some doubt; see the notes after the results.", "values": {"filled_shells": {"Ag 4d": {"electrons_per_atom": 9.6, "centre_eV": -1.92, "lower_mark_eV": -4.1, "upper_mark_eV": -0.6}, "Ba 5p": {"electrons_per_atom": 5.9, "centre_eV": -10.41, "lower_mark_eV": -10.6, "upper_mark_eV": -9.0}, "F 2p": {"electrons_per_atom": 5.8, "centre_eV": -3.05, "lower_mark_eV": -4.4, "upper_mark_eV": -1.5}}, "shares_within_0.3_eV_of_the_valence_band_top_percent": {"Ag 4d": 63, "F 2p": 33, "Ba 5d": 1, "the rest": 3}, "shares_within_0.3_eV_of_the_conduction_band_bottom_percent": {"Ag 4d": 62, "F 2p": 35, "Ba 5d": 1, "the rest": 2}, "shares_of_the_highest_filled_state_percent": {"Ag 4d": 65, "F 2p": 30, "the rest": 5}, "shares_of_the_lowest_empty_state_percent": {"Ag 4d": 63, "F 2p": 35, "Ba 5d": 1, "the rest": 2}, "other_spins_edge_below_the_valence_band_top_eV": 0.25, "other_spins_edge_above_the_conduction_band_bottom_eV": 3.12, "top_and_bottom_have_opposite_spins": false}, "structure": {"cell": {"a": 8.123, "b": 8.513, "c": 5.497, "beta": 97.59}, "sites": [["Ag", "4g", 0, 0.2642, 0], ["Ba", "4i", 0.2408, 0, 0.4201], ["F", "2a", 0, 0, 0], ["F", "4i", 0.4817, 0, 0.7593], ["F", "8j", 0.1722, 0.2224, 0.7292]], "relaxed_in": "r²SCAN", "starting_structure": "a calculated one from the Alexandria database"}, "ground_state": {"method": "r²SCAN", "program": "our DFT code", "energy_above_hull_meV_per_atom": 106, "magnetic_order": "ferromagnetic", "kind_of_order_is_decided_in_this_method": false}, "notes_on_the_results": {"notes": ["The highest energy at which Ba 5p holds most of the states is −10.09 eV, and the next band begins 4.80 eV above that.", "The remaining notes are on the crystal's structure and ground state.", "The magnetic order is undecided, since the lowest states are too close to rank with confidence.", "The gap depends on the order: in r²SCAN and on the same k-points, another state, with opposed spins and no net moment, has a gap that is 0.05 eV wider.", "Without a U, the gap in r²SCAN of a compound with moments on an open d shell can be several times too narrow."]}, "run_times": {"this_property": ["Our DFT code, r²SCAN single point with density of states, 2 runs (11 atoms, 150 k-points, 10×10×10 k-mesh for the density of states, spin-polarised): 43 to 45 s each on 16 vCPUs (AMD EPYC).", "Of these, the runs added for the analysis of the shells (methods run: r²SCAN) used 11 vCPU-minutes.", "Of these, the runs added for the analysis of the band edges (methods run: r²SCAN) used 12 vCPU-minutes.", "A calculation may also rest on runs that weren't added for it."]}}